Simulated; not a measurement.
{"formula": "VRh4CuGa2", "space_group": "P4/mmm", "property": "electric field gradients and quadrupole couplings", "method": {"name": "r²SCAN", "program": "dft", "known_error": "In our tests on 74 crystals, none a known magnet or with a U, 83 quadrupole couplings lay typically 10% from the measured ones, but small ones can be far off, and in four salts with nearly degenerate d orbitals Fe's Mössbauer splittings were mostly 1.6 to 3 times too large."}, "notes": ["The gradients are for atoms at rest. Vzz is the tensor's principal value of largest size. A coupling is the size of eQVzz/h, for the isotope's tabulated quadrupole moment Q (Stone, IAEA, INDC(NDS)-0833, 2021). A site's number counts its element's sites in the structure's order.", "The remaining notes are on the crystal's structure and ground state.", "r²SCAN can give a metal moments that are too large, or that the real one lacks, and can choose the wrong order."], "caution": "Some of these results are doubtful; see the notes after them.", "values": {"sites": {"V": {"Vzz_1e21_V_per_m2": -6.75, "asymmetry": 0.0, "isotope": "51V", "quadrupole_coupling_size_MHz": 8.49, "highest_NQR_line_MHz": 1.82}, "Rh": {"Vzz_1e21_V_per_m2": 4.72, "asymmetry": 0.73}, "Cu": {"Vzz_1e21_V_per_m2": 0.23, "asymmetry": 0.58, "Vzz_axis": "at right angles to c", "isotope": "63Cu", "quadrupole_coupling_size_MHz": 1.22, "highest_NQR_line_MHz": 0.644}, "Ga1": {"Vzz_1e21_V_per_m2": -0.71, "asymmetry": 0.0, "isotope": "69Ga", "quadrupole_coupling_size_MHz": 2.92, "highest_NQR_line_MHz": 1.46}, "Ga2": {"Vzz_1e21_V_per_m2": 0.68, "asymmetry": 0.38, "isotope": "69Ga", "quadrupole_coupling_size_MHz": 2.8, "highest_NQR_line_MHz": 1.44}}}, "structure": {"cell": {"a": 4.202, "c": 6.03}, "sites": [["V", "1a", 0, 0, 0], ["Rh", "4i", 0, 0.5, 0.2469], ["Cu", "1d", 0.5, 0.5, 0.5], ["Ga", "1b", 0, 0, 0.5], ["Ga", "1c", 0.5, 0.5, 0]], "relaxed_in": "r²SCAN", "starting_structure": "a calculated one from the Open Quantum Materials Database"}, "ground_state": {"method": "r²SCAN", "program": "dft", "energy_above_hull_meV_per_atom": 0, "magnetic_order": "ferromagnetic"}, "notes_on_the_results": {"notes": ["At Cu, a coarser mesh of k-points changes the gradient by 19%.", "By Löwdin's projections, Cu's d orbitals hold 9.74 electrons, and dxy + dx²−y² − (dxz + dyz)/2 − dz² is 0.00, with z along the axis of Vzz. These counts move charge from anions to cations, so they compare only between sites with like neighbours, and to about 0.03 electron. A positive imbalance makes Vzz more positive, but uneven p orbitals, which aren't counted, often outweigh it.", "At V, Rh, Ga1 and Ga2, a coarser mesh of k-points may change the gradient by up to a quarter, or by 0.04 × 10²¹ V/m² where it is small.", "The gradients are those of the magnetic state, whose order, uneven filling of the orbitals or slight distortion can give a site a gradient or an asymmetry that the structure's symmetry forbids. Where it makes a site's atoms differ, the largest is given. Vzz runs from −6.75 to +0.13 at V and from −0.71 to −0.40 at Ga1. An NQR line leaves out the hyperfine field of that order, which would split it.", "The remaining notes are on the crystal's structure and ground state.", "In its magnetic order, a distortion shifts atoms by up to 0.01 Å, which is averaged out in the structure that is given."]}, "run_times": {"this_property": ["r²SCAN single point with electric field gradients, 3 runs (16 atoms, spin-polarised): from 95 s (864 k-points) to 5.9 min (392 k-points) on 16 vCPUs (AMD EPYC), summing to 10 min.", "r²SCAN single point (16 atoms, 392 k-points, spin-polarised): 6.4 min on 16 vCPUs (AMD EPYC).", "Together these used 4.4 vCPU-hours."]}}